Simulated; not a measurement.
{"formula": "LaP", "space_group": "Fm-3m", "property": "point defect", "of": {"defect": "Si on P's site"}, "method": {"name": "r²SCAN+rVV10 supercell at one k-point, searched from several starting structures in PBEsol, corrected for its size, and set against HSE06's band edges", "program": "VASP 6.6.1, with our DFT code for the band edges and the permittivity, our DFT code for the search for higher spins, and pydefect 0.10.1 for the correction", "known_error": "Twenty-four acceptors' levels were 0.26 eV from measured ones on average, and mostly too deep; formation energies were 0.5 eV off for Schottky and Frenkel pairs, nearly all in halides, and a like calculation of neutral oxygen vacancies was 0.8 eV off; those tests had no host whose gap r²SCAN closes."}, "caution": "Some of these results are doubtful; see the notes after them.", "values": {"host_band_gap_eV": 0.13, "stable_charges": null, "transition_levels": null, "formation_energy_with_fermi_level_at_valence_band_top_eV": {"+3": 2.03, "+2": 2.03, "+1": 1.1, "0": 1.06, "-1": 1.34}, "formation_energy_with_fermi_level_in_mid_gap_eV": 1.06, "growth_for_these_energies": {"favours_the_defect": "most", "chemical_potentials_from_elements_at_0_K_eV": {"Si": -1.24, "P": -3.23}, "in_equilibrium_with": ["solid LaSi from the Materials Project"]}, "unpaired_electrons": {"0": 1}}, "structure": {"cell": {"a": 6.05}, "sites": [["La", "4a", 0, 0, 0], ["P", "4b", 0.5, 0.5, 0.5]], "relaxed_in": "r²SCAN+rVV10", "starting_structure": "a measured one from the Crystallography Open Database"}, "ground_state": {"method": "r²SCAN+rVV10", "program": "our DFT code", "energy_above_hull_meV_per_atom": 0, "magnetic_order": "none"}, "notes_on_the_results": {"notes": ["Charges from +3 to −1 were calculated, in a supercell of 54 atoms whose images lie 12.8 Å apart. There, at one mean-value k-point, away from Γ, VASP relaxed 17 defect structures with PBEsol, and then, with r²SCAN+rVV10, the best at each charge that the defect held. A relaxation stops, often at its first step in the second functional, once it is predicted to gain under 4 meV more in the first or 8 meV in the second, and that gain is counted. One that runs out of steps may have up to 50 meV left. The size correction (after Kumagai and Oba) uses a static permittivity of 58. Across a direct gap of only 0.32 eV that permittivity may be too large, and so the correction too small. It may also be unconverged.", "Aligned by the mean electrostatic potential, HSE06's valence-band top lies 0.11 eV below r²SCAN+rVV10's, and its conduction-band bottom 0.03 eV below r²SCAN+rVV10's, whose gap is 0.05 eV with the supercell's settings. Since its bands meet or nearly do, r²SCAN+rVV10's edges needn't be the same states as HSE06's, so whatever rests on them is rough. Unless it is said below, a deep level stays put while those edges move, so its depth changes by that edge's shift.", "The defect came out neutral at every Fermi level, but that isn't settled, and it may well have a level in the gap. No positive state was found to be stable in the gap (though the crossing (+1/0) lies only 0.04 eV inside the valence band). No negative state was found to be stable in the gap (though the crossing (0/−1) lies only 0.16 eV inside the conduction band).", "At a charge of 0, with one unpaired electron and 46% of the atoms' spin on one Si, it has 6 La at 3.08 to 3.11 Å, where P had 6 La at 3.03 Å.", "Where a closed shell's last filled and first empty orbitals lay close in energy and were at least partly localised, our DFT code relaxed it in r²SCAN+rVV10 both without spin and as a triplet. For the charge of +3, where they lay 0.39 eV apart, the triplet was then relaxed in VASP too, and there it lies 0.02 eV higher than the closed shell. So the spin at +3 is unsure in r²SCAN+rVV10. For the charge of +1, where they lay 0.05 eV apart, the triplet was then relaxed in VASP too, and there it lies 0.32 eV lower than the closed shell once the spread carriers have moved with the band edges (0.22 eV lower before), and so takes its place. No state with opposed spins and no net moment was sought.", "Much of the conduction-band bottom lies on La, whose 4f levels r²SCAN+rVV10 misplaces, so the defect's levels are less sure than usual. Not every starting structure settled in the search for a distortion that traps a hole at a charge of −1, so a lower state at a charge of 0 may have been missed.", "This method gives each carrier all of its band edge's move from r²SCAN to HSE06, or none of it, though a carrier may really take a part. Carriers in a wide orbital are given all of it, which raises the calculated state by 0.1 eV at a charge of +1, and may be too much. That leaves the list of stable charges unsettled.", "These numbers aren't settled, and are only for information. The only charge that came out stable is 0.", "At a charge of +1, where it isn't stable, the last carriers may be the band's own, which only so small a cell holds near the defect. In our runs such a defect very seldom keeps an odd electron at every Fermi level, so another stable charge and its level may well have been missed. Only the nearest neighbours are listed, so longer bonds may be left out.", "The remaining notes are on the crystal's structure and ground state.", "The ground state's bands, in r²SCAN+rVV10, touch or overlap only slightly, and that functional can close a real gap."]}, "run_times": {"this_property": ["Our DFT code, r²SCAN single point, 2 runs (2 atoms): 4 s (6×6×6 k-mesh) and 7 s (16×16×16 k-mesh) on 4 vCPUs (AMD EPYC).", "Our DFT code, r²SCAN single point with band energies, 4 runs (2 atoms): from 4 s (9×9×9 k-mesh, bands at 3 k-points) to 6 s (9×9×9 k-mesh, bands at 132 k-points) on 4 vCPUs (AMD EPYC), summing to 20 s.", "Our DFT code, HSE06 single point with band energies, 4 runs (2 atoms, 7×7×7 k-mesh): from 13 s (bands at 2 k-points) to 34 s (bands at 6 k-points) on 16 vCPUs (AMD EPYC), summing to 84 s.", "Our DFT code, r²SCAN DFPT Γ-point phonons, permittivity and Born charges with their ground state (2 atoms, 9×9×9 k-mesh, 14×14×14 k-mesh for the density and further k-points of its own for the field's response): 19 s on 4 vCPUs (AMD EPYC).", "pydefect, finite-size charge corrections, 22 runs: 2 to 3 s each on 4 vCPUs, summing to 53 s.", "Our DFT code, r²SCAN+rVV10 relaxation of a supercell's atoms, to compare its spins, 4 runs (54 atoms, 1 k-point): from 49 s (3 steps) to 15 min (spin-polarised, 7 steps) on 4 vCPUs (Intel Xeon), summing to 32 min.", "Its runs, timed or not, include those on the perfect crystal, and any on an element, but not those behind its hull of competing phases."]}}